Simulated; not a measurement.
{"formula": "Cs2Pu3S6", "space_group": "C2/m", "property": "Bader charges", "method": {"name": "r²SCAN+rVV10, with Bader's analysis of the density", "program": "our DFT code", "known_error": "In our tests on over 100 crystals, our DFT code's and VASP's mean charges of an element differed by 0.01 e in the median, and by about 0.3 e at most, in perchlorates, where our DFT code's match a calculation with all the electrons."}, "notes": ["Sites are numbered by element in the order of the structure's list, and are given only where an element's atoms differ by 0.05 e or more.", "A Bader charge is not an oxidation state: in a salt it's usually smaller, and in an alloy it also counts how the atoms share the space.", "Our own script averages the atoms' charges, and gives any maximum of the density on a bond between two like atoms of a non-metal or metalloid to those atoms.", "The values leave out spin–orbit coupling.", "The remaining notes are on the crystal's structure and ground state.", "A partly filled 5f shell has several states in r²SCAN, and a calculation can end in one that is up to 0.1 eV per atom above the lowest, with another gap and another ranking of the magnetic orders.", "r²SCAN puts the filled 5f levels of plutonium too high and the empty ones too low, so the real gap may be much wider than r²SCAN's.", "r²SCAN+rVV10 can choose the wrong magnetic order, or give one to a crystal that really has none."], "caution": "The crystal's structure or ground state is in some doubt; see the notes after the results.", "values": {"mean_charges_e": {"Cs": 0.82, "Pu": 1.88, "S": -1.21}, "charges_of_unlike_sites_e": {"Pu1": 1.85, "Pu2": 1.9}, "mean_basin_volumes_Å3": {"Cs": 38.0, "Pu": 20.0, "S": 32.8}}, "structure": {"cell": {"a": 7.104, "b": 12.248, "c": 8.432, "beta": 106.07}, "sites": [["Cs", "4g", 0, 0.1661, 0], ["Pu", "2c", 0, 0, 0.5], ["Pu", "4h", 0, 0.3341, 0.5], ["S", "4i", 0.2757, 0, 0.3236], ["S", "8j", 0.2263, 0.1694, 0.6771]], "relaxed_in": "r²SCAN+rVV10", "starting_structure": "a calculated one from the Alexandria database"}, "ground_state": {"method": "r²SCAN+rVV10", "program": "our DFT code", "energy_above_hull_meV_per_atom": 0, "magnetic_order": "ferromagnetic", "kind_of_order_is_decided_in_this_method": false}, "notes_on_the_results": {"notes": ["The basins leave out 6% of the cell, where the density is under 0.001 electrons per bohr³.", "The remaining notes are on the crystal's structure and ground state.", "The ground state's moments on plutonium are the spins alone, without the orbital moments that spin–orbit coupling brings. The real moments on plutonium, and their order, may be quite different, or they may vanish.", "The magnetic order is undecided, since the lowest states are too close to rank with confidence."]}, "run_times": {"this_property": ["Our DFT code, r²SCAN+rVV10 single point with Bader charges (11 atoms, 288 k-points, spin-polarised): 2.8 min on 16 vCPUs (AMD EPYC)."]}}